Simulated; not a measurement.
{"formula": "La4ZnN2", "space_group": "Cmcm", "property": "electric field gradients and quadrupole couplings", "method": {"name": "r²SCAN", "program": "dft", "known_error": "In our tests on 74 crystals, none a known magnet or with a U, 83 quadrupole couplings lay typically 10% from the measured ones, but small ones can be far off, and in four salts with nearly degenerate d orbitals Fe's Mössbauer splittings were mostly 1.6 to 3 times too large."}, "notes": ["The gradients are for atoms at rest. Vzz is the tensor's principal value of largest size. A coupling is the size of eQVzz/h, for the isotope's tabulated quadrupole moment Q (Stone, IAEA, INDC(NDS)-0833, 2021). A site's number counts its element's sites in the structure's order.", "At La1, La2, La3 and Zn, a coarser mesh of k-points may change the gradient by up to a quarter, or by 0.04 × 10²¹ V/m² where it is small.", "The gradients are those of the magnetic state, whose order, uneven filling of the orbitals or slight distortion can give a site a gradient or an asymmetry that the structure's symmetry forbids. Where it makes a site's atoms differ, the largest is given. An NQR line leaves out the hyperfine field of that order, which would split it."], "caution": "Some of these results are doubtful; see the notes after them.", "structure": {"cell": {"a": 3.78, "b": 12.769, "c": 13.832}, "sites": [["La", "4a", 0, 0, 0], ["La", "4c", 0, 0.4278, 0.25], ["La", "8f", 0, 0.2592, 0.6065], ["Zn", "4c", 0, 0.1122, 0.25], ["N", "8f", 0, 0.3601, 0.0516]], "relaxed_in": "r²SCAN", "starting_structure": "a calculated one from the Alexandria database"}, "values": {"sites": {"La1": {"Vzz_1e21_V_per_m2": 15.4, "asymmetry": 0.06, "isotope": "139La", "quadrupole_coupling_size_MHz": 76.9, "highest_NQR_line_MHz": 16.5}, "La2": {"Vzz_1e21_V_per_m2": -14.3, "asymmetry": 0.8, "isotope": "139La", "quadrupole_coupling_size_MHz": 71.1, "highest_NQR_line_MHz": 14.2}, "La3": {"Vzz_1e21_V_per_m2": 7.88, "asymmetry": 0.97, "isotope": "139La", "quadrupole_coupling_size_MHz": 39.2, "highest_NQR_line_MHz": 7.55}, "Zn": {"Vzz_1e21_V_per_m2": 3.57, "asymmetry": 0.99, "isotope": "67Zn", "quadrupole_coupling_size_MHz": 10.5, "highest_NQR_line_MHz": 2.79}, "N": {"Vzz_1e21_V_per_m2": 1.2, "asymmetry": 0.45, "Vzz_axis": "towards a neighbouring La", "isotope": "14N", "quadrupole_coupling_size_MHz": 0.595, "highest_NQR_line_MHz": 0.513}}}, "ground_state": {"method": "r²SCAN", "program": "dft", "energy_above_hull_meV_per_atom": 96, "magnetic_order": "antiferromagnetic"}, "notes_on_the_results": {"notes": ["By Löwdin's projections, N's p orbital along the axis of Vzz holds 1.34 electrons, and the two across it 1.38 each on average. These counts move charge from anions to cations, so they compare only between sites with like neighbours, and to about 0.03 electron. In our tests an imbalance of under 0.2 electron followed the gradient poorly.", "Where the asymmetry is near 1, Vzz's sign and axis say little.", "The remaining notes are on the crystal's structure and ground state.", "Each spin is spread over several atoms or lies between them. The spin density's absolute value adds up to 0.98 μB per formula unit, and the moments within atomic spheres, without their signs, to 0.11. The state that counts as parallel spins has a net moment of 0.64 μB per formula unit, though part of that state's own spin density is opposed, so that its absolute value adds up to 0.88. DFT often gives a metal weak moments that the real one lacks, so this one's may not be real.", "In its magnetic order, a distortion strains the crystal by up to 0.2%, which is averaged out in the structure that is given.", "Another opposed order of its spins, which wasn't relaxed, may lie as low, and would have somewhat different moments and bands."]}, "run_times": {"this_property": ["r²SCAN single point with electric field gradients, 4 runs (28 atoms, spin-polarised): from 5.3 min (80 k-points) to 13 min (168 k-points) on 16 vCPUs (Intel Xeon), summing to 39 min.", "r²SCAN single point (28 atoms, 160 k-points, spin-polarised): 9.7 min on 16 vCPUs (Intel Xeon).", "r²SCAN single point (28 atoms, 160 k-points, spin-polarised): 11 min on 32 vCPUs (Intel Xeon).", "Together these used 19 vCPU-hours."]}}